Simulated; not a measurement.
{"formula": "CoRh9Ir2", "space_group": "P4/mmm", "property": "orbital make-up of the electronic states", "method": {"name": "r²SCAN, with Löwdin's projections of the states", "program": "our DFT code", "known_error": "In our tests on 61 crystals, our DFT code and VASP agreed within 0.05 eV on a centre and 1 point on a share nine times in ten, but another choice of orbitals often changes a share by 10 to 60% of itself, and typically moves a centre by 0.1 eV, or by 0.3 for an early metal's d and 0.7 for a metal's p."}, "notes": ["Our DFT code projects the states on free atoms' orbitals, made orthogonal by Löwdin's method, and our own script averages over energy, so counts and shares are approximate.", "A shell's centre is the mean energy of the middle 80% of its filled states, over all its element's atoms, and its marks are the means around their 10% and 90% points. Its count includes its share of the bonds, so a formally empty shell has one too.", "Energies are from the Fermi level, and states are counted down to −12 eV. A shell may have gaps between its marks, so its centre is a mean and needn't be a level. Weight in a distant band can pull a mark far out, and the centre too.", "Densities of states are of both spins, and are converged to about 5%, except beside narrow peaks and in dips. Those at the Fermi level are averaged over about 0.1 eV, so beside a steep edge they take in its tail.", "The rest of the states lies in shells that aren't named, such as most elements' outer s, or in no orbital, as between the atoms. Most metals' empty p shells aren't projected on, so their neighbours' counts and shares take in part of that weight.", "These states are calculated without spin–orbit coupling, which would split Ir 5d.", "The remaining notes are on the crystal's structure and ground state.", "r²SCAN puts the magnetic metals Cr, Fe and Co too low in energy beside many of their compounds, so one that has been made can seem unstable, most of all where that element is among its competing phases.", "r²SCAN can give a metal moments that are too large, or that the real one lacks, and can choose the wrong order."], "values": {"filled_shells": {"Co 3d": {"electrons_per_atom": 7.5, "centre_eV": -2.92, "lower_mark_eV": -5.0, "upper_mark_eV": -0.7}, "Rh 4d": {"electrons_per_atom": 8.2, "centre_eV": -3.18, "lower_mark_eV": -5.7, "upper_mark_eV": -0.8}, "Ir 5d": {"electrons_per_atom": 7.8, "centre_eV": -3.6, "lower_mark_eV": -6.0, "upper_mark_eV": -0.8}}, "states_at_the_fermi_level_per_eV_per_atom": 0.99, "mean_states_per_eV_per_atom_in_ranges_from_the_fermi_level": {"−1.5 to 0 eV": 1.24, "−0.3 to 0 eV": 1.05, "0 to 0.3 eV": 1.18, "0 to 1.5 eV": 1.07}, "shares_at_the_fermi_level_percent": {"Rh 4d": 71, "Ir 5d": 18, "Co 3d": 6, "the rest": 5}, "states_at_the_fermi_level_per_eV_per_atom_of_its_element": {"Co 3d": 0.71, "Rh 4d": 0.93, "Ir 5d": 1.06}}, "structure": {"cell": {"a": 3.801, "c": 11.325}, "sites": [["Co", "1a", 0, 0, 0], ["Rh", "1c", 0.5, 0.5, 0], ["Rh", "2e", 0, 0.5, 0.5], ["Rh", "2h", 0.5, 0.5, 0.3337], ["Rh", "4i", 0, 0.5, 0.1631], ["Ir", "2g", 0, 0, 0.3297]], "relaxed_in": "r²SCAN", "starting_structure": "a calculated one from the Alexandria database"}, "ground_state": {"method": "r²SCAN", "program": "our DFT code", "energy_above_hull_meV_per_atom": 22, "magnetic_order": "antiferromagnetic"}, "notes_on_the_results": {"notes": ["Within 1.5 eV of the Fermi level the density of states, per eV and atom and averaged over about 0.1 eV, is highest (1.56) at +0.65 eV. Within 1.5 eV of the Fermi level it is lowest (0.24) at the upper end of that range."]}, "run_times": {"this_property": ["Our DFT code, r²SCAN single point with density of states (24 atoms, 243 k-points, 867-point k-mesh for the density of states, spin-polarised): 64 s on 16 vCPUs (AMD EPYC)."]}}